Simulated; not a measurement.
{"formula": "ErSi", "space_group": "Cmcm", "property": "relaxed structure and ground state", "method": {"name": "r²SCAN", "program": "VASP 6.6.1", "in_general": "The crystal is relaxed with density functional theory in VASP, a plane-wave PAW code, using r²SCAN, a meta-GGA functional, with spin. DFT starts from a learned potential's guess (PET-MAD or PET-OMat) where that lies near the starting structure, and from the starting structure too where the guess goes far. A few collinear magnetic orders are tried wherever a moment survives, and the relaxation keeps the starting symmetry unless such an order lowers it. All this is at 0 K, for perfectly ordered crystals, without zero-point energy, spin–orbit coupling, a Hubbard U or long-range dispersion forces. VASP gives the energies, forces and stresses, and our own optimiser moves the atoms and the cell, with the stress corrected for the finite cutoff.", "caveats": ["Holding 4f in the core leaves false steps in formation energy. Beyond La's own error against measurement, our sesquioxides in plain r²SCAN are bound too weakly by 0.4 eV for each Pr, 0.2 for Nd and 0.1 for Sm, Gd or Lu, and too strongly by 0.1 for Tb to Er and 0.25 for Tm.", "The steps are smaller in halides and alloys. The energy above competing phases mostly cancels these steps. A frozen 4f shell overstates the lanthanides' contraction. In our r²SCAN tests against measured cells, insulators' volumes were typically 2% too large with Pr or Nd and 1 to 2% too small with Dy to Tm, against 0.5% too large with Y, La or Lu.", "Our PAW files hold the 4f electrons of Er in the core, as those of a trivalent ion, so its 4f moments and levels are left out unless a method treats that shell by name."]}, "notes": ["Er is calculated as trivalent, with its 4f electrons held in the core, so their moment and levels are left out.", "Holding 4f in the core leaves false steps in formation energy. Beyond La's own error against measurement, our sesquioxides in plain r²SCAN are bound too weakly by 0.4 eV for each Pr, 0.2 for Nd and 0.1 for Sm, Gd or Lu, and too strongly by 0.1 for Tb to Er and 0.25 for Tm. The steps are smaller in halides and alloys. The energy above competing phases mostly cancels these steps. A frozen 4f shell overstates the lanthanides' contraction. In our r²SCAN tests against measured cells, insulators' volumes were typically 2% too large with Pr or Nd and 1 to 2% too small with Dy to Tm, against 0.5% too large with Y, La or Lu."], "structure": {"cell": {"a": 4.22, "b": 10.403, "c": 3.794}, "sites": [["Er", "4c", 0, 0.1403, 0.25], ["Si", "4c", 0, 0.4229, 0.25]], "relaxed_in": "r²SCAN", "starting_structure": "a measured one from the Crystallography Open Database", "before_relaxation": {"space_group": "Cmcm", "cell": {"a": 4.195, "b": 10.353, "c": 3.779}, "sites": [["Er", "4c", 0, 0.142, 0.25], ["Si", "4c", 0, 0.413, 0.25]]}}, "values": {"volume_Å3_per_atom": 20.82, "density_g_per_cm3": 7.79, "band_gap_eV": 0.0, "magnetic_order_without_4f_moments": "none"}, "measured": ["Measured at an unlisted temperature: a = 4.195 Å, b = 10.353 Å and c = 3.779 Å (Thuéry et al., Journal of Magnetism and Magnetic Materials 109, 197, 1992; COD 1528129). The relaxed volume is 1.5% larger. In the measured cell, the relaxed fractional coordinates put every atom within 0.11 Å of its measured place."], "notes_on_the_results": {"notes": ["Relaxed ErSi: space group Cmcm, 4 atoms in the primitive cell, 20.82 Å³ per atom, 7.79 g/cm³", "Neighbours: Er has 7 Si (4 at 2.91, 1 at 2.94 and 2 at 3.09 Å) and 6 Er (2 at 3.48 and 4 at 3.64 Å). Si has 2 Si at 2.48 Å (100° apart) and 7 Er (4 at 2.91, 1 at 2.94 and 2 at 3.09 Å).", "Formation energy: −0.893 eV per atom, from hcp Er (space group P6_3/mmc) and Si (space group Fd-3m).", "Magnetism: no moments. No lower state came from starting with parallel spins. The first, coarse run had moments, which died in the relaxation. Er's 4f moment is left out, since its 4f electrons are held in the core.", "Band gap (r²SCAN): none, so it is a metal. The density of states at the Fermi level, averaged over about 0.1 eV, is 0.45 per eV per atom."]}, "run_times": {"this_calculation": ["VASP, r²SCAN single point, 3 runs (4 atoms, light settings): from 28 s (270 k-points) to 87 s (270 k-points, spin-polarised) on 4 vCPUs (AMD EPYC), summing to 2.5 min.", "The learned potential PET-OMat, finite-difference Hessian to precondition DFT's relaxation, 3 runs (4 atoms): 8 to 10 s each on 4 vCPUs (AMD EPYC), summing to 27 s.", "VASP, r²SCAN relaxation, 3 runs (4 atoms, 2 steps): from 60 s (216 k-points, spin-polarised) to 1.7 min (1,408 k-points) on 16 vCPUs, summing to 3.9 min.", "VASP, r²SCAN single point with band energies (4 atoms, 576 k-points, bands at 220 k-points): 3.6 min on 4 vCPUs (AMD EPYC).", "Together these used 89 vCPU-minutes."]}}